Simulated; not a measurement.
{"material": "amorphous Fe₆₉Si₁₆Ta₁₀P₅", "nominal_atomic_percent": {"Fe": 69.0, "P": 5.0, "Si": 16.0, "Ta": 10.0}, "how_its_cells_were_made": "The learned potential PET-OMat-S 1.0 cooled 4 melts of about 100 atoms (starting temperature 1800 to 2100 K) at 20 to 24 K/ps, with its pressure corrected to DFT's, to 45% of their starting temperature, and then to 300 K in a few ps. VASP, in r²SCAN at one k-point, with collinear spin from a ferromagnetic start, then relaxed each glass's atoms and volume at 0 K. So fast a quench leaves more disorder than a real glass has, and the composition may really crystallise or unmix.", "cell": "Number 2 of 3. One cell's values scatter about the glass's.", "atoms_in_the_cell": {"Fe": 70, "P": 5, "Si": 16, "Ta": 11}, "structure": {"method": "A learned potential's quench, relaxed in r²SCAN by VASP.", "cubic_cell_side_angstrom": 10.861, "positions_angstrom": {"Fe": [[1.35, 0.66, 10.5], [6.98, 7.11, 5.48], [3.91, 0.35, 4.64], [3.26, 1.56, 8.58], [6.75, 8.76, 8.45], [0.95, 1.28, 7.67], [10.26, 8.18, 2.22], [10.05, 9.88, 10.81], [0.56, 2.73, 5.77], [5.17, 7.15, 7.46], [9.22, 9.32, 8.47], [7.91, 7.36, 2.4], [7.38, 9.26, 3.94], [3.38, 5.52, 7.63], [9.05, 5.78, 1.0], [0.26, 6.84, 0.39], [2.03, 2.64, 1.23], [5.2, 0.04, 9.04], [4.2, 5.88, 9.86], [2.25, 5.13, 0.55], [7.59, 5.33, 3.63], [3.3, 6.65, 3.83], [10.39, 3.8, 8.09], [4.15, 3.76, 0.93], [6.16, 5.02, 7.63], [4.91, 5.69, 5.51], [0.04, 7.72, 8.94], [2.49, 7.86, 8.35], [9.97, 10.77, 6.73], [10.0, 9.61, 4.39], [3.61, 8.66, 1.78], [5.0, 8.15, 10.29], [8.35, 9.76, 1.67], [6.67, 1.66, 9.78], [2.73, 2.54, 3.72], [0.01, 10.67, 2.28], [10.19, 5.46, 2.99], [4.03, 6.33, 1.52], [1.31, 9.17, 0.82], [7.47, 0.27, 7.81], [8.96, 1.04, 2.92], [5.65, 7.03, 3.32], [4.42, 3.39, 7.34], [0.89, 8.94, 6.5], [4.91, 2.64, 5.02], [5.4, 10.56, 0.73], [9.07, 3.21, 4.45], [6.9, 3.91, 5.46], [3.17, 9.89, 10.19], [0.86, 3.05, 9.88], [6.76, 2.71, 3.34], [9.33, 5.35, 5.55], [1.38, 0.42, 4.79], [1.93, 4.79, 2.87], [4.68, 1.71, 2.4], [10.44, 1.88, 0.83], [8.06, 1.21, 0.76], [9.78, 7.86, 6.28], [5.77, 9.73, 6.37], [1.48, 5.58, 9.28], [5.08, 9.83, 3.19], [0.75, 7.03, 4.49], [2.73, 4.49, 5.38], [1.88, 3.58, 7.64], [5.53, 3.81, 9.66], [2.22, 9.07, 4.1], [4.57, 8.36, 4.97], [0.27, 2.6, 3.1], [6.75, 2.56, 7.56], [9.11, 2.21, 6.78]], "P": [[6.42, 6.45, 9.41], [8.28, 4.23, 7.31], [10.04, 1.12, 4.82], [0.51, 4.63, 4.67], [4.44, 9.03, 8.27]], "Si": [[2.75, 7.28, 6.01], [0.15, 4.25, 1.03], [9.18, 7.29, 4.21], [2.56, 7.44, 10.68], [9.97, 5.66, 9.63], [8.05, 9.3, 6.35], [6.73, 0.46, 2.65], [0.74, 9.99, 8.78], [5.12, 1.05, 6.82], [6.09, 8.4, 1.48], [1.68, 7.2, 2.26], [2.8, 2.0, 6.11], [3.15, 3.76, 9.59], [7.63, 10.3, 10.1], [3.86, 1.39, 0.01], [6.34, 2.96, 0.91]], "Ta": [[9.61, 1.17, 9.27], [6.42, 5.64, 0.92], [7.37, 0.89, 5.22], [8.3, 7.74, 10.58], [0.66, 5.99, 6.95], [2.97, 10.27, 6.86], [8.69, 3.5, 1.94], [8.29, 3.71, 9.92], [4.77, 4.45, 3.26], [8.36, 6.66, 7.84], [2.65, 0.21, 2.12]]}}, "density": {"method": "The volume that VASP's r²SCAN gave after the learned potential's quench.", "known_error": "Against 31 measured amorphous metals it was 3% high on average, and its root-mean-square error in a change was 9%.", "g_per_cm3": 8.43}}